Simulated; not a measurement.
{"formula": "NH4Al(CO3)(OH)2", "space_group": "Pnma", "property": "phonon spectrum", "method": {"name": "harmonic phonons by finite displacements in r²SCAN+rVV10", "program": "The DFT code for the forces and phonopy 4.13 for the interpolation, with our own scripts for the force constants and sums", "known_error": "In our tests of r²SCAN on insulators without moments, the highest optical frequency at Γ, without any longitudinal shift, was typically 1.3% from the measured one (91 crystals) and the entropy at 298 K 1.2% (62), with nine in ten within about 6 and 4%, but one soft polar mode was 30% too low."}, "notes": ["The force constants are from frozen waves at 8 distinct wavevectors, on a superlattice that is at least 11 Å across.", "The LO–TO splitting is from Born charges and ε∞ found by perturbation theory with r²SCAN.", "The optical frequencies at Γ are without the shift of the longitudinal modes.", "The sums over the modes are given whether or not the crystal survives to each temperature, and leave out anharmonicity and thermal expansion.", "An instability between the calculated wavevectors could be missed, as could a weak one to a uniform strain.", "The Debye temperature is that of a Debye spectrum with the same mean frequency, and can lie far from the usual one, which rests on the sound waves.", "The dispersion's lines are in the reciprocal axes of the conventional cell, and run from Γ up to the wave that doubles the primitive cell. A point with * is interpolated, which is least sure for the lowest branches, and can make a real mode imaginary. At ζ = 0 the longitudinal modes have their shift for that direction. Only the lowest and the highest modes are listed, and … stands for the rest.", "Wavevectors q are in the reciprocal axes of the conventional cell.", "The remaining notes are on the crystal's structure and ground state.", "The gap in r²SCAN+rVV10 is typically 20 to 30% too narrow, by our tests."], "caution": "Some of these results are doubtful; see the notes after them.", "values": {"has_imaginary_modes": false, "highest_frequency_cm-1": 3593, "optical_frequencies_at_gamma_cm-1": [40, 63, 91, 111, 136, 140, 142, 147, 153, 155, 165, 166, 167, 168, 183, 185, 189, 200, 204, 204, 205, 207, 209, 214, 225, 256, 260, 278, 281, 287, 292, 299, 310, 311, 313, 315, 320, 320, 330, 330, 334, 335, 338, 349, 350, 393, 394, 409, 411, 412, 413, 415, 416, 448, 451, 458, 459, 468, 470, 470, 473, 482, 496, 502, 504, 504, 505, 506, 508, 508, 513, 525, 536, 538, 567, 572, 578, 642, 643, 643, 645, 730, 733, 734, 740, 760, 762, 765, 773, 776, 783, 784, 792, 844, 845, 848, 850, 852, 861, 872, 878, 986, 986, 995, 996, 1002, 1004, 1011, 1012, 1112, 1113, 1114, 1117, 1409, 1413, 1414, 1415, 1442, 1444, 1445, 1452, 1472, 1472, 1481, 1482, 1506, 1524, 1528, 1532, 1538, 1554, 1566, 1628, 1739, 1739, 1743, 1744, 1752, 1765, 1765, 1773, 3125, 3125, 3134, 3134, 3146, 3146, 3148, 3149, 3151, 3153, 3158, 3170, 3260, 3263, 3265, 3279, 3523, 3523, 3530, 3531, 3557, 3561, 3570, 3590], "highest_longitudinal_frequency_at_gamma_cm-1": 3593, "frequencies_at_zone_boundary_cm-1": {"q = (0, 0, 1/2)": [27, 27, 44, 44, 93, 93, 102, 102, 139, 139, 149, 149, 152, 152, 173, 173, 177, 177, 190, 190, 197, 197, 208, 208, 210, 210, 225, 225, 258, 258, 277, 277, 289, 289, 311, 311, 313, 313, 318, 318, 330, 330, 330, 330, 337, 337, 349, 349, 388, 388, 408, 408, 414, 414, 418, 418, 450, 450, 457, 457, 471, 471, 472, 472, 499, 499, 504, 504, 505, 505, 506, 506, 511, 511, 537, 537, 567, 567, 580, 580, 643, 643, 643, 643, 731, 731, 740, 740, 761, 761, 774, 774, 775, 775, 788, 788, 846, 846, 847, 847, 855, 855, 883, 883, 986, 986, 996, 996, 1003, 1003, 1011, 1011, 1113, 1113, 1118, 1118, 1412, 1412, 1414, 1414, 1444, 1444, 1452, 1452, 1472, 1472, 1482, 1482, 1512, 1512, 1534, 1534, 1560, 1560, 1627, 1627, 1739, 1739, 1744, 1744, 1756, 1756, 1772, 1772, 3125, 3125, 3134, 3134, 3148, 3148, 3149, 3149, 3153, 3153, 3172, 3172, 3261, 3261, 3283, 3283, 3522, 3522, 3530, 3530, 3565, 3565, 3591, 3591], "q = (0, 1/2, 0)": [42, 42, 62, 62, 89, 89, 108, 108, 141, 141, 153, 153, 158, 158, 173, 173, 176, 176, 189, 189, 200, 200, 207, 207, 220, 220, 226, 226, 256, 256, 279, 279, 295, 295, 310, 310, 316, 316, 316, 316, 319, 319, 345, 345, 359, 359, 361, 361, 375, 375, 398, 398, 409, 409, 439, 439, 446, 446, 461, 461, 468, 468, 469, 469, 474, 474, 486, 486, 501, 501, 513, 513, 516, 516, 518, 518, 566, 566, 583, 583, 650, 650, 669, 669, 732, 732, 734, 734, 761, 761, 775, 775, 811, 811, 813, 813, 813, 813, 831, 831, 865, 865, 876, 876, 994, 994, 995, 995, 999, 999, 1008, 1008, 1113, 1113, 1115, 1115, 1415, 1415, 1419, 1419, 1438, 1438, 1444, 1444, 1482, 1482, 1483, 1483, 1514, 1514, 1526, 1526, 1542, 1542, 1578, 1578, 1743, 1743, 1744, 1744, 1758, 1758, 1764, 1764, 3131, 3131, 3142, 3142, 3146, 3146, 3150, 3150, 3157, 3157, 3164, 3164, 3263, 3263, 3268, 3268, 3528, 3528, 3547, 3547, 3557, 3557, 3574, 3574], "q = (0, 1/2, 1/2)": [43, 43, 51, 51, 104, 104, 109, 109, 140, 140, 149, 149, 160, 160, 170, 170, 175, 175, 190, 190, 194, 194, 210, 210, 213, 213, 231, 231, 259, 259, 274, 274, 299, 299, 309, 309, 317, 317, 318, 318, 319, 319, 343, 343, 359, 359, 360, 360, 375, 375, 400, 400, 409, 409, 442, 442, 443, 443, 461, 461, 468, 468, 470, 470, 473, 473, 486, 486, 501, 501, 513, 513, 515, 515, 519, 519, 563, 563, 584, 584, 650, 650, 671, 671, 731, 731, 734, 734, 761, 761, 775, 775, 810, 810, 812, 812, 815, 815, 833, 833, 862, 862, 876, 876, 994, 994, 995, 995, 999, 999, 1008, 1008, 1113, 1113, 1116, 1116, 1416, 1416, 1418, 1418, 1440, 1440, 1444, 1444, 1481, 1481, 1485, 1485, 1511, 1511, 1527, 1527, 1553, 1553, 1572, 1572, 1743, 1743, 1744, 1744, 1754, 1754, 1766, 1766, 3131, 3131, 3144, 3144, 3144, 3144, 3150, 3150, 3151, 3151, 3169, 3169, 3264, 3264, 3268, 3268, 3528, 3528, 3545, 3545, 3560, 3560, 3574, 3574], "q = (1/2, 0, 0)": [76, 76, 103, 103, 128, 128, 134, 134, 136, 136, 139, 139, 165, 165, 186, 186, 190, 190, 192, 192, 200, 200, 208, 208, 221, 221, 231, 231, 258, 258, 267, 267, 280, 280, 289, 289, 292, 292, 300, 300, 351, 351, 352, 352, 354, 354, 355, 355, 408, 408, 415, 415, 419, 419, 421, 421, 455, 455, 458, 458, 459, 459, 471, 471, 477, 477, 487, 487, 502, 502, 505, 505, 529, 529, 544, 544, 567, 567, 574, 574, 618, 618, 623, 623, 731, 731, 733, 733, 774, 774, 775, 775, 780, 780, 788, 788, 844, 844, 847, 847, 849, 849, 851, 851, 996, 996, 997, 997, 1028, 1028, 1041, 1041, 1112, 1112, 1112, 1112, 1436, 1436, 1444, 1444, 1458, 1458, 1477, 1477, 1478, 1478, 1478, 1478, 1500, 1500, 1514, 1514, 1550, 1550, 1567, 1567, 1739, 1739, 1741, 1741, 1753, 1753, 1763, 1763, 3128, 3128, 3129, 3129, 3145, 3145, 3150, 3150, 3162, 3162, 3178, 3178, 3266, 3266, 3278, 3278, 3526, 3526, 3526, 3526, 3557, 3557, 3570, 3570], "q = (1/2, 0, 1/2)": [85, 85, 91, 91, 128, 128, 133, 133, 137, 137, 140, 140, 166, 166, 179, 179, 194, 194, 199, 199, 201, 201, 201, 201, 227, 227, 230, 230, 254, 254, 265, 265, 282, 282, 287, 287, 295, 295, 300, 300, 352, 352, 352, 352, 355, 355, 355, 355, 415, 415, 416, 416, 416, 416, 418, 418, 457, 457, 457, 457, 461, 461, 466, 466, 482, 482, 485, 485, 502, 502, 505, 505, 535, 535, 536, 536, 570, 570, 571, 571, 620, 620, 620, 620, 732, 732, 733, 733, 778, 778, 778, 778, 781, 781, 781, 781, 846, 846, 847, 847, 848, 848, 851, 851, 996, 996, 997, 997, 1033, 1033, 1035, 1035, 1112, 1112, 1112, 1112, 1435, 1435, 1444, 1444, 1458, 1458, 1475, 1475, 1477, 1477, 1478, 1478, 1499, 1499, 1519, 1519, 1553, 1553, 1563, 1563, 1739, 1739, 1741, 1741, 1754, 1754, 1762, 1762, 3129, 3129, 3129, 3129, 3146, 3146, 3149, 3149, 3162, 3162, 3178, 3178, 3268, 3268, 3276, 3276, 3526, 3526, 3526, 3526, 3563, 3563, 3565, 3565], "q = (1/2, 1/2, 0)": [107, 107, 107, 107, 126, 126, 126, 126, 143, 143, 143, 143, 167, 167, 167, 167, 191, 191, 191, 191, 209, 209, 209, 209, 228, 228, 228, 228, 252, 252, 252, 252, 292, 292, 292, 292, 302, 302, 302, 302, 350, 350, 350, 350, 366, 366, 366, 366, 408, 408, 408, 408, 432, 432, 432, 432, 441, 441, 441, 441, 465, 465, 465, 465, 479, 479, 479, 479, 512, 512, 512, 512, 548, 548, 548, 548, 555, 555, 555, 555, 625, 625, 625, 625, 731, 731, 731, 731, 776, 776, 776, 776, 803, 803, 803, 803, 822, 822, 822, 822, 852, 852, 852, 852, 1011, 1011, 1011, 1011, 1015, 1015, 1015, 1015, 1112, 1112, 1112, 1112, 1444, 1444, 1444, 1444, 1465, 1465, 1465, 1465, 1484, 1484, 1484, 1484, 1494, 1494, 1494, 1494, 1549, 1549, 1549, 1549, 1744, 1744, 1744, 1744, 1755, 1755, 1755, 1755, 3138, 3138, 3138, 3138, 3143, 3143, 3143, 3143, 3166, 3166, 3166, 3166, 3269, 3269, 3269, 3269, 3536, 3536, 3536, 3536, 3557, 3557, 3557, 3557], "q = (1/2, 1/2, 1/2)": [109, 109, 109, 109, 124, 124, 124, 124, 141, 141, 141, 141, 168, 168, 168, 168, 197, 197, 197, 197, 210, 210, 210, 210, 220, 220, 220, 220, 258, 258, 258, 258, 286, 286, 286, 286, 307, 307, 307, 307, 348, 348, 348, 348, 367, 367, 367, 367, 409, 409, 409, 409, 431, 431, 431, 431, 442, 442, 442, 442, 464, 464, 464, 464, 479, 479, 479, 479, 512, 512, 512, 512, 548, 548, 548, 548, 554, 554, 554, 554, 625, 625, 625, 625, 731, 731, 731, 731, 776, 776, 776, 776, 802, 802, 802, 802, 823, 823, 823, 823, 852, 852, 852, 852, 1011, 1011, 1011, 1011, 1015, 1015, 1015, 1015, 1112, 1112, 1112, 1112, 1444, 1444, 1444, 1444, 1463, 1463, 1463, 1463, 1484, 1484, 1484, 1484, 1497, 1497, 1497, 1497, 1548, 1548, 1548, 1548, 1744, 1744, 1744, 1744, 1755, 1755, 1755, 1755, 3138, 3138, 3138, 3138, 3143, 3143, 3143, 3143, 3166, 3166, 3166, 3166, 3269, 3269, 3269, 3269, 3536, 3536, 3536, 3536, 3557, 3557, 3557, 3557]}, "dispersion_cm-1": {"(ζ, 0, 0)": {"ζ = 0": [0, 0, 0, 40, 63, 91, 111, 135, 140, 142, 147, 153, 155, 165, 166, 167, 168, "…", 3531, 3557, 3561, 3570, 3590], "ζ = 1/4*": [30, 58, 63, 102, 106, 118, 122, 125, 127, 143, 148, 159, 160, 170, 176, "…", 3529, 3556, 3560, 3567, 3582], "ζ = 1/2": [76, 76, 103, 103, 128, 128, 134, 134, 136, 136, 139, 139, 165, 165, 186, 186, 190, 190, 192, 192, 200, 200, 208, 208, 221, 221, 231, 231, 258, 258, "…", 3278, 3278, 3526, 3526, 3526, 3526, 3557, 3557, 3570, 3570]}, "(0, ζ, 0)": {"ζ = 0": [0, 0, 0, 40, 63, 91, 111, 135, 140, 142, 147, 153, 155, 165, 166, 167, 183, "…", 3557, 3561, 3563, 3570, 3590], "ζ = 1/4*": [22, 31, 56, 60, 69, 94, 95, 125, 139, 145, 147, 152, 155, 167, 171, "…", 3556, 3556, 3565, 3567, 3584], "ζ = 1/2": [42, 42, 62, 62, 89, 89, 108, 108, 141, 141, 153, 153, 158, 158, 173, 173, 176, 176, 189, 189, 200, 200, 207, 207, 220, 220, 226, 226, 256, 256, "…", 3268, 3268, 3528, 3528, 3547, 3547, 3557, 3557, 3574, 3574]}, "(0, 0, ζ)": {"ζ = 0": [0, 0, 0, 40, 63, 91, 111, 135, 140, 142, 148, 153, 155, 165, 166, 167, 168, "…", 3531, 3561, 3570, 3590, 3593], "ζ = 1/4*": [14, 24, 36, 45, 61, 94, 109, 126, 138, 143, 143, 151, 153, 159, 170, "…", 3531, 3562, 3569, 3590, 3593], "ζ = 1/2": [27, 27, 44, 44, 93, 93, 102, 102, 139, 139, 149, 149, 152, 152, 173, 173, 177, 177, 190, 190, 197, 197, 208, 208, 210, 210, 225, 225, 258, 258, "…", 3283, 3283, 3522, 3522, 3530, 3530, 3565, 3565, 3591, 3591]}}, "density_of_states": {"bin_width_cm-1": 200, "percent_of_modes": [12, 18, 17, 9, 7, 5, 0, 12, 5, 0, 0, 0, 0, 0, 0, 7, 2, 5]}, "mean_frequency_cm-1": 1072, "mean_frequency_by_element_cm-1": {"N": 636, "H": 1727, "Al": 427, "C": 1017, "O": 513}, "debye_temperature_of_the_mean_frequency_K": 2056, "widest_gap_cm-1": 1351, "branch_groups": [{"branches": 84, "range_cm-1": [0, 684], "kinetic_energy_percent": {"O": 53, "H": 19, "Al": 14, "N": 11}}, {"branches": 4, "range_cm-1": [729, 745], "kinetic_energy_percent": {"O": 93}}, {"branches": 16, "range_cm-1": [760, 887], "kinetic_energy_percent": {"H": 46, "O": 30, "C": 22}}, {"branches": 8, "range_cm-1": [986, 1061], "kinetic_energy_percent": {"H": 92}}, {"branches": 4, "range_cm-1": [1111, 1118], "kinetic_energy_percent": {"O": 99}}, {"branches": 20, "range_cm-1": [1409, 1629], "kinetic_energy_percent": {"H": 54, "C": 28, "O": 11}}, {"branches": 4, "range_cm-1": [1739, 1745], "kinetic_energy_percent": {"H": 99}}, {"branches": 4, "range_cm-1": [1752, 1774], "kinetic_energy_percent": {"H": 97}}, {"branches": 12, "range_cm-1": [3125, 3185], "kinetic_energy_percent": {"H": 94}}, {"branches": 4, "range_cm-1": [3260, 3294], "kinetic_energy_percent": {"H": 92}}, {"branches": 8, "range_cm-1": [3522, 3593], "kinetic_energy_percent": {"H": 94}}], "zero_point_energy_meV_per_atom": 199.4, "vibrational_free_energy_meV_per_atom": {"50 K": 199, "100 K": 199, "200 K": 194, "298 K": 186, "600 K": 139, "1000 K": 37}, "vibrational_entropy_J_per_K_mol_atoms": {"50 K": 0.5, "100 K": 2.1, "200 K": 6.1, "298 K": 9.9, "600 K": 19.7, "1000 K": 29.0}, "isochoric_heat_capacity_J_per_K_mol_atoms": {"50 K": 1.2, "100 K": 3.7, "200 K": 8.1, "298 K": 11.2, "600 K": 16.5, "1000 K": 19.8}, "isochoric_specific_heat_at_298_K_J_per_g_K": 1.13, "mean_on_site_force_constant_N_per_m": {"N": 996, "H": 255, "Al": 352, "C": 915, "O": 426}, "rms_displacement_along_one_axis_at_298_K_Å": {"N": 0.123, "H": 0.171, "Al": 0.094, "C": 0.1, "O": 0.111}, "rms_displacement_along_one_axis_at_0_K_Å": {"N": 0.071, "H": 0.136, "Al": 0.048, "C": 0.054, "O": 0.061}, "rms_displacement_by_axis_at_298_K_Å": {"N": {"a": 0.114, "b": 0.138, "c": 0.116}, "H": {"a": 0.168, "b": 0.179, "c": 0.164}, "Al": {"a": 0.074, "b": 0.115, "c": 0.087}, "C": {"a": 0.093, "b": 0.12, "c": 0.083}, "O": {"a": 0.094, "b": 0.14, "c": 0.093}}}, "structure": {"cell": {"a": 5.7, "b": 6.488, "c": 11.863}, "sites": [["N", "4c", 0.2324, 0.25, 0.1041], ["H", "4c", 0.0561, 0.25, 0.0833], ["H", "4c", 0.334, 0.25, 0.0323], ["H", "8d", 0.2334, 0.6225, 0.6541], ["H", "8d", 0.2384, 0.5279, 0.8338], ["Al", "4c", 0.484, 0.25, 0.7504], ["C", "4c", 0.2375, 0.25, 0.5387], ["O", "4c", 0.0373, 0.25, 0.5911], ["O", "4c", 0.2424, 0.25, 0.4317], ["O", "4c", 0.4313, 0.25, 0.5945], ["O", "8d", 0.2337, 0.058, 0.7664]], "relaxed_in": "r²SCAN+rVV10", "starting_structure": "a calculated one from the Materials Cloud three-dimensional crystals database, as copied in the data set Massive Atomic Diversity"}, "ground_state": {"method": "r²SCAN+rVV10", "program": "dft", "energy_above_hull_meV_per_atom": 0, "magnetic_order": "none"}, "notes_on_the_results": {"notes": ["The zone's boundary is listed only where a wave doubles the cell. The softest mode there has 58% of its kinetic energy on O, 22% on Al and 10% on N, and moves the atoms mostly along b.", "The displacements are rough, since they rest on long waves that slide layers, chains or molecules past one another."]}, "run_times": {"this_property": ["r²SCAN+rVV10 single point, 210 runs: from 9 s (56 atoms, 32 k-points) to 39 s (112 atoms, 16 k-points) on 16 vCPUs, summing to 73 min.", "r²SCAN DFPT permittivity and Born charges with their ground state (56 atoms, 24 k-points, further k-points of its own for the field's response): 18 s on 16 vCPUs (AMD EPYC).", "phonopy, phonon spectrum and thermal properties from given force constants (56 atoms): 17 s on 4 vCPUs (AMD EPYC).", "phonopy, phonon density of states from given force constants (56 atoms): 5 s on 4 vCPUs (AMD EPYC).", "phonopy, phonon dispersion from given force constants (56 atoms): 3 s on 4 vCPUs (AMD EPYC).", "Together these used 20 vCPU-hours."]}}